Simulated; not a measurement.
{"material": "amorphous La₅₉Ti₂₈Al₈Hf₅ oxide", "nominal_atomic_percent": {"Al": 3.0, "Hf": 1.88, "La": 22.14, "O": 62.48, "Ti": 10.51}, "how_its_cells_were_made": "The learned potential PET-MAD-S 1.6 cooled 6 melts of about 102 atoms (starting temperature 3600 to 4200 K) at 79 to 92 K/ps, with its pressure corrected to DFT's, to 45% of their starting temperature, and then to 300 K in a few ps. VASP, in r²SCAN+rVV10 without spin, then relaxed each glass's atoms and volume at 0 K. Springs kept the hot anions from pairing. So fast a quench leaves more disorder than a real glass has, and the composition may really crystallise or unmix.", "cell": "Number 3 of 6. One cell's values scatter about the glass's.", "atoms_in_the_cell": {"Al": 3, "Hf": 2, "La": 23, "O": 65, "Ti": 11}, "structure": {"method": "A learned potential's quench, last relaxed in r²SCAN+rVV10 by our DFT code.", "cubic_cell_side_angstrom": 11.437, "positions_angstrom": {"Al": [[8.65, 1.22, 5.24], [6.55, 11.19, 6.57], [7.26, 6.25, 10.5]], "Hf": [[2.07, 1.13, 0.63], [6.97, 2.99, 11.43]], "La": [[9.21, 9.83, 7.54], [10.78, 7.03, 4.21], [1.86, 5.22, 7.05], [2.78, 7.42, 3.81], [0.11, 3.37, 10.01], [8.82, 8.62, 0.98], [10.87, 7.16, 9.68], [4.81, 8.34, 0.42], [7.49, 11.1, 2.71], [10.96, 10.64, 3.87], [2.5, 10.27, 9.49], [5.75, 5.25, 7.92], [3.58, 2.35, 9.06], [6.59, 11.21, 10.37], [10.54, 11.13, 10.74], [10.15, 2.29, 1.85], [0.33, 1.53, 6.77], [8.05, 4.14, 4.59], [7.17, 7.78, 4.75], [5.12, 8.58, 7.76], [8.39, 2.49, 8.46], [5.35, 1.95, 3.06], [2.53, 4.64, 1.44]], "O": [[6.05, 2.14, 9.79], [4.43, 6.49, 2.31], [9.45, 7.27, 7.85], [8.23, 4.1, 1.38], [7.48, 0.29, 7.97], [5.9, 6.92, 6.4], [0.19, 9.22, 8.35], [3.31, 0.82, 4.75], [1.79, 6.96, 1.37], [1.37, 10.61, 0.18], [9.57, 6.76, 2.22], [8.99, 6.46, 11.01], [3.28, 9.61, 4.66], [9.73, 11.41, 5.76], [1.51, 0.11, 2.95], [6.66, 1.26, 1.03], [6.66, 6.73, 0.69], [9.15, 2.57, 6.19], [0.09, 1.95, 4.25], [8.77, 2.23, 10.83], [5.7, 3.52, 4.88], [1.42, 3.15, 8.17], [8.62, 9.16, 3.36], [9.67, 11.18, 1.54], [1.11, 10.77, 5.85], [3.57, 5.61, 5.19], [0.13, 1.56, 0.1], [0.56, 8.74, 2.86], [1.18, 5.4, 3.65], [8.59, 1.76, 3.55], [6.85, 5.81, 3.43], [3.98, 3.79, 7.13], [7.87, 4.65, 7.13], [3.93, 5.72, 11.05], [2.51, 0.62, 7.67], [2.36, 3.02, 11.08], [5.53, 3.84, 1.4], [3.13, 9.29, 1.93], [8.71, 9.89, 10.0], [5.2, 10.85, 3.13], [11.03, 4.94, 5.91], [10.17, 4.25, 3.35], [10.53, 1.24, 8.72], [8.85, 6.32, 5.31], [2.53, 8.2, 10.61], [1.87, 3.26, 5.31], [6.34, 7.17, 9.36], [10.19, 4.78, 8.57], [1.29, 2.72, 2.14], [1.28, 5.71, 9.51], [1.36, 7.39, 5.88], [10.7, 8.92, 5.68], [6.72, 9.68, 0.82], [11.05, 4.64, 0.59], [4.86, 9.72, 9.89], [7.06, 4.59, 10.06], [6.98, 0.65, 5.15], [7.1, 9.49, 6.47], [3.49, 1.07, 2.06], [2.78, 9.36, 7.27], [3.47, 3.29, 3.42], [3.34, 0.65, 10.57], [3.62, 6.56, 8.28], [4.86, 10.98, 6.9], [11.1, 8.59, 0.1]], "Ti": [[1.27, 8.67, 1.12], [9.51, 5.37, 1.1], [2.86, 6.53, 9.93], [3.41, 10.71, 3.15], [1.99, 1.87, 3.65], [0.91, 9.04, 6.62], [9.45, 5.6, 7.12], [0.24, 4.03, 4.4], [3.12, 11.02, 6.21], [5.93, 5.57, 1.94], [3.92, 3.89, 5.2]]}}, "density": {"method": "The volume that VASP's r²SCAN+rVV10 gave after the learned potential's quench.", "known_error": "It was 4% from the measured density (root mean square) in 45 oxide glasses and dense films.", "g_per_cm3": 5.77}, "thermal_conductivity": {"method": "Calculated by the harmonic theory of Allen and Feldman, in r²SCAN+rVV10 without spin, by our plane-wave PAW DFT code. That relaxed the cell's atoms again at its volume, to 0.003 eV/Å, and found its force constants by perturbation theory, at 500 eV and Γ. They were interpolated to 4×4×4 wavevectors, with the long-ranged forces of the Born charges. A mode's diffusivity sums its couplings to the others by the heat flux, and we gave that sum's delta function a Gaussian's standard deviation of 0.92 meV, which is four spacings of the lower half of the modes. The modes have Bose–Einstein statistics, and the structure is frozen at every temperature. Anharmonicity, the long free paths of sound waves, any electrons' heat and a film's interfaces are left out.", "known_error": "It usually reads low, and it failed its check on films. For about 55 bulk oxide glasses at room temperature, it gave a median 0.8 of the measured value, and 0.65 to 1.1 for eight in ten. About a quarter of those were measured as diffusivities, which we multiplied by our own heat capacities. For 19 oxide and nitride films the median was 0.8 too, but that range was 0.5 to 1.6, and it predicted the changes between one laboratory's films no better than assuming none. In–Zn and In–Ga–Zn oxides read 0.45 to 0.75, and no oxide of Hf or Zr could be checked. Other temperatures are nearly unchecked, and the cold values can be much lower still, as Si₃N₄'s was at 100 K.", "at_300_k_w_per_m_k": 0.786, "along_x_y_and_z_at_300_k_w_per_m_k": [0.771, 0.778, 0.809], "by_temperature_w_per_m_k": {"100 K": 0.417, "150 K": 0.565, "200 K": 0.667, "250 K": 0.737, "300 K": 0.786, "400 K": 0.845, "500 K": 0.878, "600 K": 0.897}}, "dielectric_response": {"method": "Perturbation theory in r²SCAN+rVV10 by our DFT code, on a shifted 2×2×2 mesh, with the ions' part from the harmonic modes at Γ. One soft mode can dominate that part in a cell.", "known_error": "These weren't themselves checked against measurements. In 356 oxide cells both constants were a median 2% above those of a method in VASP, whose static constant erred by about 25% against measured oxides. That one was 1.6 to 1.8 times too high for five of nine films with much La or Zr, and only 0.4 to 0.6 of the four highest measured constants, those of Nb₂O₅, SrTa₂O₆, LaLuO₃ and a bismuth borate.", "electronic_dielectric_constant": 4.39, "static_dielectric_constant": 23.1, "mean_born_charges_e": {"Al": 2.76, "Hf": 4.89, "La": 4.22, "O": -2.51, "Ti": 4.36}}, "run_times": ["r²SCAN+rVV10 relaxation, perturbation theory with a field and Allen–Feldman sums in our DFT code (104 atoms): 762 s on 16 vCPUs (AMD EPYC)."]}